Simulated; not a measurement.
{"formula": "Cs2HgI4", "space_group": "P2_1/m", "property": "relaxed structure and formation energy", "method": {"name": "r²SCAN+rVV10", "program": "dft", "known_error": "On compounds with a large volume per atom in our tests, it missed measured formation enthalpies by 0.06 eV per atom and volumes by 1.7% on average. Its competing phases and elements may have used one too. Put on one zero, their energies agreed within 0.13 meV per atom in nine of ten, but about one magnetic run in fifty ended in another state."}, "notes": ["The values with spin–orbit coupling rest on a further run, with no atom moved. All the others leave it out.", "The hull is built from a list of measured and predicted phases of these elements, in the same method. Most of those were relaxed by a learned potential and then loosely by DFT, which in a few left the potential's cell as it was.", "A label such as Cs1 counts that element's sites, in the structure's order.", "The formation energy is relative to bcc Cs, solid Hg and solid I₂.", "The gap of a halide in r²SCAN+rVV10 is typically 25 to 35% too narrow, by our tests.", "With spin–orbit coupling a gap in r²SCAN+rVV10 is usually too narrow, so it needn't be nearer the real one than the gap without."], "caution": "Some of these results are doubtful; see the notes after them.", "values": {"formation_energy_eV_per_atom": -1.199, "energy_above_hull_meV_per_atom": 0, "cohesive_energy_eV_per_atom": 2.36, "band_gap_eV": 2.23, "gap_is_direct": true, "least_direct_gap_eV": 2.23, "density_g_per_cm3": 4.9, "volume_Å3_per_atom": 47.17, "magnetic_order": "none", "formation_energy_with_spin_orbit_eV_per_atom": -1.193, "band_gap_with_spin_orbit_eV": 2.05, "least_direct_gap_with_spin_orbit_eV": 2.05, "dimensions_of_bonding": 3, "is_polar": false, "nearest_neighbours_Å": {"Hg–I": 2.78, "Cs–I": 3.78}, "neighbours": {"Cs1": "9 I at 3.78 to 4.33 Å and 1 Hg at 4.14 Å", "Cs2": "8 I at 3.84 to 4.24 Å", "Hg": "4 I (1 at 2.78, 2 at 2.81 and 1 at 2.85 Å) [HgI₄ tetrahedron, angles 104 to 116°]", "I1": "1 Hg at 2.78 Å and 4 Cs (1 at 3.78, 1 at 3.84 and 2 at 4.24 Å)", "I2": "1 Hg at 2.85 Å and 5 Cs at 3.86 to 4.33 Å", "I3": "1 Hg at 2.81 Å and 4 Cs at 3.89 to 3.98 Å"}, "lowest_mixture_of_other_formulas": [{"formula": "Cs3HgI5", "space_group": "Pbca", "share_of_atoms": 0.735, "formation_energy_eV_per_atom": -1.335, "structure_is_from": "the Materials Project"}, {"formula": "Cs2Hg3I8", "space_group": "Cm", "share_of_atoms": 0.265, "formation_energy_eV_per_atom": -0.801, "structure_is_from": "the Materials Project"}], "energy_above_that_mixture_meV_per_atom": -5}, "measured": ["Measured at an unlisted temperature, in space group P2_1: a = 7.940 Å, b = 8.460 Å, c = 11.300 Å and β = 110.45° (Kristallografiya 17, 942, 1971; COD 1526210). The relaxed volume is 7.1% smaller. The relaxed crystal is more symmetric than the measured one: its cell's shape differs by strains of up to 0.5%, and its atoms are displaced by up to 0.17 Å.", "Measured on Cs2HgI4 (P21): volume 50.80 Å³/atom (diffraction)."], "structure": {"cell": {"a": 7.736, "b": 8.291, "c": 10.994, "beta": 110.5}, "sites": [["Cs", "2e", 0.1578, 0.25, 0.4643], ["Cs", "2e", 0.7075, 0.25, 0.9084], ["Hg", "2e", 0.5906, 0.25, 0.2779], ["I", "2e", 0.2143, 0.25, 0.1364], ["I", "2e", 0.6907, 0.25, 0.5531], ["I", "4f", 0.235, 0.0169, 0.7863]], "relaxed_in": "r²SCAN+rVV10", "before_relaxation": {"source": "a measured one from the Crystallography Open Database", "space_group": "P2_1", "cell": {"a": 7.94, "b": 8.46, "c": 11.3, "beta": 110.45}, "sites": [["Cs", "2a", 0.157, 0, 0.467], ["Cs", "2a", 0.275, 0.491, 0.096], ["Hg", "2a", 0.408, 0.514, 0.727], ["I", "2a", 0.224, 0.986, 0.142], ["I", "2a", 0.228, 0.757, 0.786], ["I", "2a", 0.255, 0.236, 0.793], ["I", "2a", 0.313, 0.484, 0.455]]}}, "notes_on_the_results": {"notes": ["DFT reaches this structure both by itself and after a learned potential has taken the relaxation's first steps. No distortion of lower symmetry was looked for, except any that an order of spins or orbitals brings, so the crystal may be unstable against one.", "Its volume ends 7% smaller than in the measured structure from which it began, which is beyond the usual error.", "The crystal's relaxation began in space group P2_1 with 14 atoms in the primitive cell, and ended within 0.03 Å of the higher symmetry of space group P2_1/m.", "Another structure of this formula, one built by analogy in space group P2_1/c, lies 7 meV per atom above the crystal.", "No moments survive from a start with parallel spins.", "The band gap is direct, at Γ."]}, "run_times": {"relaxation_and_ground_state": ["r²SCAN+rVV10 single point, 2 runs (14 atoms, 18 k-points, spin-polarised): 17 to 19 s each on 16 vCPUs (AMD EPYC).", "r²SCAN+rVV10 single point (14 atoms, 12 k-points): 26 s on 4 vCPUs (AMD EPYC).", "r²SCAN+rVV10 relaxation, 4 runs (14 atoms): from 10 s (12 k-points, 5 steps) to 25 s (72 k-points, 2 steps) on 16 vCPUs (AMD EPYC), summing to 70 s.", "r²SCAN+rVV10 single point with band energies (14 atoms, 18 k-points, bands at 68 k-points): 34 s on 16 vCPUs (AMD EPYC).", "r²SCAN+rVV10 single point with band energies (14 atoms, 18 k-points, bands at 5 k-points): 30 s on 4 vCPUs (AMD EPYC).", "r²SCAN+rVV10+SOC single point with band energies, 2 runs (14 atoms, 12 k-points): 40 s (bands at 13 k-points) and 53 s (with a search for the band edges over many further k-points) on 16 vCPUs (AMD EPYC).", "Together these used 66 vCPU-minutes."]}}